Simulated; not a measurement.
{"formula": "LuAlO3", "space_group": "Pnma", "property": "elastic stiffness", "method": {"name": "r²SCAN, from the stresses under strains of about 1% with the atoms relaxed, at 0 K", "program": "dft", "known_error": "In our tests of r²SCAN on semiconductors and insulators without moments, the bulk modulus was typically 6% from the measured one (167 crystals), and the shear modulus 4%, mostly too high (57)."}, "notes": ["The constants are the independent ones, in Voigt's notation, with x along a and y in the plane of a and b.", "The first three moduli are a polycrystal's, as Hill's means of Reuss's and Voigt's bounds, and they give the sound speeds and the Debye temperature. The hydrostatic bulk modulus is a single crystal's, in the limit of zero pressure. The minimum conductivity is Cahill's estimate of what vibrations alone would carry in the same solid fully disordered, at high temperature, and isn't the crystal's.", "An elastically stable crystal can still have unstable vibrations.", "The remaining notes are on the crystal's structure and ground state.", "The gap in r²SCAN is typically 20 to 30% too narrow, by our tests."], "caution": "The crystal's structure or ground state is in some doubt; see the notes after the results.", "structure": {"cell": {"a": 5.33, "b": 7.307, "c": 5.094}, "sites": [["Lu", "4c", 0.0632, 0.25, 0.484], ["Al", "4a", 0, 0, 0], ["O", "4c", 0.471, 0.25, 0.5971], ["O", "8d", 0.2007, 0.5504, 0.6992]], "relaxed_in": "r²SCAN", "starting_structure": "a calculated one from the Materials Project"}, "values": {"bulk_modulus_GPa": 221, "shear_modulus_GPa": 128, "young_modulus_GPa": 323, "poisson_ratio": 0.26, "elastically_stable": true, "elastic_constants_GPa": {"C11": 364, "C12": 154, "C13": 139, "C22": 357, "C23": 145, "C33": 395, "C44": 143, "C55": 109, "C66": 175}, "density_g_per_cm3": 8.37, "hydrostatic_bulk_modulus_GPa": 221, "bulk_modulus_bounds_GPa": [221, 221], "shear_modulus_bounds_GPa": [126, 131], "universal_anisotropy_index": 0.19, "bulk_over_shear_modulus": 1.72, "young_moduli_along_x_y_z_GPa": [280, 270, 317], "linear_compressibilities_along_x_y_z_per_TPa": [1.55, 1.56, 1.42], "longitudinal_sound_speed_km_per_s": 6.85, "transverse_sound_speed_km_per_s": 3.92, "mean_sound_speed_km_per_s": 4.35, "debye_temperature_K": 603, "minimum_lattice_thermal_conductivity_W_per_m_K": 1.8}, "measured": ["Measured: density 8.4 g/cm³ (298 K, Ce-activated).", "Measured: density 8.34 g/cm³ (perovskite, single crystal).", "Measured: density 8.3 g/cm³ (perovskite, single crystal, Ce-activated)."], "ground_state": {"method": "r²SCAN", "program": "dft", "energy_above_hull_meV_per_atom": 8, "magnetic_order": "none"}, "notes_on_the_results": {"notes": ["The remaining notes are on the crystal's structure and ground state.", "Learned potentials relaxed some other structures of this formula and put them higher, and DFT didn't calculate them, so one may still be lower."]}, "run_times": {"this_property": ["r²SCAN relaxation in a fixed cell for the elastic constants, 6 runs (20 atoms, 96 k-points): from 13 s (3 steps) to 18 s (4 steps) on 16 vCPUs, summing to 94 s."]}}